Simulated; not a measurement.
{"formula": "C18H16CdN14O2", "space_group": "P-1", "property": "relaxed structure and formation energy", "method": {"name": "r²SCAN+rVV10", "program": "dft", "known_error": "On molecular and organic crystals with hydrogen in our tests, none with a Hubbard U, it put 14 formation energies 0.1 eV per atom below their measured enthalpies, and made volumes 5% too small, on average. Its competing phases and elements may have used one too. Put on one zero, their energies agreed within 0.13 meV per atom in nine of ten, but about one magnetic run in fifty ended in another state."}, "notes": ["The hull is built from a list of measured and predicted phases of these elements, in the same method. Most of those were relaxed by a learned potential and then loosely by DFT, which in a few left the potential's cell as it was.", "The formation energy leaves out zero-point energy, which matters with so much hydrogen.", "An organic compound can lie far above the hull and still keep, since its bonds change only over high barriers.", "The groups are judged by their atoms' distances, and leave out bonds to metals.", "A label such as C1 counts that element's sites, in the structure's order.", "The formation energy is relative to hcp Cd, graphite, O₂ molecules, N₂ molecules and H₂ molecules.", "Our list of phases has no other structure of this formula, so none was compared.", "The gap in r²SCAN+rVV10 is typically 20 to 30% too narrow, by our tests."], "values": {"formation_energy_eV_per_atom": -0.048, "energy_above_hull_meV_per_atom": 229, "cohesive_energy_eV_per_atom": 4.96, "band_gap_eV": 3.25, "gap_is_direct": true, "least_direct_gap_eV": 3.25, "density_g_per_cm3": 1.96, "volume_Å3_per_atom": 9.52, "magnetic_order": "none", "covalent_groups_of_non_metals_per_formula_unit": {"C9H6N7": 2, "H2O": 2}, "dimensions_of_bonding": 1, "is_polar": false, "nearest_neighbours_Å": {"O–H": 0.98, "C–H": 1.08, "N–N": 1.3, "C–N": 1.31, "C–C": 1.38, "Cd–N": 2.31}, "neighbours": {"Cd": "4 N (2 at 2.31 and 2 at 2.35 Å) and 2 O at 2.34 Å [CdN₄O₂ octahedron, angles 83 to 97°; 2 more N at 3.05 Å]", "C1 and C2": "1 H at 1.08 Å and 2 N at 1.31 to 1.36 Å (N–C–N 109 to 114°)", "C3, C5, C6 and C9": "1 H at 1.08 Å and 2 C at 1.38 to 1.40 Å (C–C–C 119 to 121°)", "C4": "2 C at 1.39 Å and 1 N at 1.42 Å", "C7": "2 N at 1.34 Å and 1 C at 1.46 Å", "C8": "3 C (2 at 1.40 and 1 at 1.46 Å)", "O": "2 H at 0.98 and 0.99 Å (106° apart) and 1 Cd at 2.34 Å", "N1": "2 C at 1.32 and 1.36 Å (104° apart) and 1 Cd at 2.31 Å", "N2 and N7": "1 C at 1.31 to 1.34 Å and 1 N at 1.34 to 1.36 Å (C–N–N 103 to 105°)", "N3 and N6": "2 N at 1.30 to 1.34 Å (109 to 110° apart)", "N4": "2 C at 1.34 and 1.42 Å and 1 N at 1.36 Å", "N5": "1 N at 1.34 Å, 1 C at 1.34 Å (N–N–C 106°) and 1 Cd at 2.35 Å", "H1, H2, H3, H6, H7 and H8": "1 C at 1.08 Å", "H4 and H5": "1 O at 0.98 to 0.99 Å, facing 1 N at 1.81 to 1.82 Å (O–H···N 170 to 178°)"}, "lowest_mixture_of_other_formulas": [{"formula": "C3H6N6", "space_group": "P2_1/c", "share_of_atoms": 0.637, "formation_energy_eV_per_atom": -0.23}, {"formula": "C", "share_of_atoms": 0.216}, {"formula": "NH4CH2O2N", "space_group": "Ibam", "share_of_atoms": 0.108, "formation_energy_eV_per_atom": -0.731, "structure_is_from": "the Materials Project"}, {"formula": "CdO", "space_group": "Fm-3m", "share_of_atoms": 0.039, "formation_energy_eV_per_atom": -1.313, "structure_is_from": "the Materials Project"}], "energy_above_that_mixture_meV_per_atom": 229}, "structure": {"cell": {"a": 7.392, "b": 7.698, "c": 9.393, "alpha": 98.61, "beta": 96.7, "gamma": 110.81}, "sites": [["Cd", "1a", 0, 0, 0], ["C", "2i", 0.0847, 0.0938, 0.3522], ["C", "2i", 0.1171, 0.3548, 0.2907], ["C", "2i", 0.2584, 0.7248, 0.5078], ["C", "2i", 0.2788, 0.5603, 0.5379], ["C", "2i", 0.356, 0.8949, 0.6079], ["C", "2i", 0.3914, 0.5633, 0.6685], ["C", "2i", 0.4103, 0.9176, 0.1623], ["C", "2i", 0.4749, 0.9018, 0.7376], ["C", "2i", 0.4883, 0.7339, 0.7674], ["O", "2i", 0.1941, 0.2529, 0.9046], ["N", "2i", 0.0521, 0.1705, 0.2356], ["N", "2i", 0.166, 0.2191, 0.4756], ["N", "2i", 0.1809, 0.7011, 0.0012], ["N", "2i", 0.1863, 0.3864, 0.4349], ["N", "2i", 0.2453, 0.884, 0.0669], ["N", "2i", 0.3016, 0.6277, 0.0534], ["N", "2i", 0.4481, 0.7594, 0.1555], ["H", "2i", 0.0421, 0.943, 0.3447], ["H", "2i", 0.1174, 0.4623, 0.2291], ["H", "2i", 0.1668, 0.7202, 0.4072], ["H", "2i", 0.2324, 0.3843, 0.9598], ["H", "2i", 0.3137, 0.247, 0.8715], ["H", "2i", 0.3425, 0.0241, 0.5849], ["H", "2i", 0.4037, 0.4336, 0.6909], ["H", "2i", 0.4241, 0.2632, 0.1308]], "relaxed_in": "r²SCAN+rVV10", "before_relaxation": {"source": "a measured one from the Crystallography Open Database", "space_group": "P-1", "cell": {"a": 7.556, "b": 7.734, "c": 9.578, "alpha": 99.04, "beta": 98.02, "gamma": 110.37}, "sites": [["Cd", "1a", 0, 0, 0], ["C", "2i", 0.0798, 0.0921, 0.3489], ["C", "2i", 0.1219, 0.352, 0.2895], ["C", "2i", 0.2611, 0.722, 0.5079], ["C", "2i", 0.2777, 0.5579, 0.5369], ["C", "2i", 0.3601, 0.8918, 0.6082], ["C", "2i", 0.3875, 0.5592, 0.6661], ["C", "2i", 0.4076, 0.921, 0.1616], ["C", "2i", 0.4762, 0.8972, 0.737], ["C", "2i", 0.4855, 0.7294, 0.7656], ["O", "2i", 0.1985, 0.2495, 0.9132], ["N", "2i", 0.0552, 0.1686, 0.233], ["N", "2i", 0.1573, 0.216, 0.4722], ["N", "2i", 0.1789, 0.7031, 0.003], ["N", "2i", 0.1841, 0.3834, 0.4325], ["N", "2i", 0.2428, 0.8874, 0.0698], ["N", "2i", 0.3011, 0.6322, 0.0525], ["N", "2i", 0.4487, 0.7663, 0.1538], ["H", "2i", 0.0445, 0.9627, 0.3414], ["H", "2i", 0.1251, 0.445, 0.2379], ["H", "2i", 0.1843, 0.7186, 0.4219], ["H", "2i", 0.2256, 0.3728, 0.9491], ["H", "2i", 0.296, 0.2359, 0.8731], ["H", "2i", 0.3492, 0.0025, 0.5895], ["H", "2i", 0.3952, 0.4477, 0.6856], ["H", "2i", 0.4414, 0.2685, 0.1472]]}}, "measured": ["Measured at an unlisted temperature: a = 7.556 Å, b = 7.734 Å, c = 9.578 Å, α = 99.04°, β = 98.02° and γ = 110.37° (Du et al., RSC Adv., 2016; COD 7226826). The relaxed volume is 4.2% smaller. In the measured cell, the relaxed fractional coordinates put every atom but H within 0.10 Å of its measured place, and every H within 0.20 Å. A measured place of H is often rough, above all where it was found with X-rays, which hardly see H and put it too near the atom that it is bonded to."], "notes_on_the_results": {"notes": ["DFT reaches this structure both by itself and after a learned potential has taken the relaxation's first steps. No distortion of lower symmetry was looked for, except any that an order of spins or orbitals brings, so the crystal may be unstable against one.", "The strongest bonds, judged by their lengths, form chains, and the shortest contact between those is N–H at 1.81 Å. Between atoms other than H it is O–N at 2.80 Å.", "No moments survive from a start with parallel spins.", "The band gap is direct, at the zone-boundary point k = (0, 0.5, 0). Here k is in the reciprocal axes of the conventional cell."]}, "run_times": {"relaxation_and_ground_state": ["The learned potential PET-MAD, first guess at the structure, which DFT may not use (51 atoms): 38 s on 4 vCPUs (AMD EPYC).", "r²SCAN+rVV10 single point, 2 runs (51 atoms, 18 k-points, spin-polarised): 9 to 13 s each on 16 vCPUs (AMD EPYC).", "r²SCAN+rVV10 relaxation, 4 runs (51 atoms): from 21 s (12 k-points, 12 steps) to 61 s (18 k-points, 14 steps) on 16 vCPUs (AMD EPYC), summing to 2.3 min.", "r²SCAN+rVV10 single point with band energies, 3 runs (51 atoms, 18 k-points): from 8 s (bands at 15 k-points) to 32 s (bands at 106 k-points) on 16 vCPUs (AMD EPYC), summing to 52 s.", "Together these used 59 vCPU-minutes."]}}